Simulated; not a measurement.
{"formula": "Ti5Sn", "space_group": "Cmmm", "property": "Mössbauer parameters", "of": {"nucleus": "119Sn"}, "method": {"name": "r²SCAN", "program": "dft", "known_error": "In our tests its isomer shifts missed 27 measured ones by 0.12 mm/s on average, and its splittings were typically a quarter off, and too large for tin(II)."}, "notes": ["The parameters are for atoms at rest. Velocities are for the γ ray of 23.87 keV. The splitting has the sign of eQVzz, for the excited level's tabulated quadrupole moment Q of −132 mb (Stone, IAEA, INDC(NDS)-0833, 2021).", "The hyperfine field rests on the calculated magnetic order, leaves out its orbital and dipolar parts, and isn't given as a value. At Sb in Pd₂MnSb it was 15% too large (Phys. Rev. C 13, OSTI 7362589).", "The isomer shift is against CaSnO₃ or SnO₂, from the density at the nucleus by a straight line that is fitted to the measured shifts of 27 sites. How well it ranks similar crystals hasn't been tested.", "Spin–orbit coupling is left out, which can move the gradients at and beside Sn. In our tests it moved some heavy elements' by next to nothing, and Bi's in Bi₂Se₃ by over half.", "The gradients are those of the magnetic state, whose order, uneven filling of the orbitals or slight distortion can give a site a gradient or an asymmetry that the structure's symmetry forbids.", "The remaining notes are on the crystal's structure and ground state.", "r²SCAN can give a metal moments that are too large, or that the real one lacks, and can choose the wrong order."], "values": {"sites": {"Sn": {"isomer_shift_mm_per_s": 1.54, "quadrupole_splitting_mm_per_s": -0.25, "Vzz_1e21_V_per_m2": 3.04, "asymmetry": 0.02, "Vzz_axis": "along b", "contact_hyperfine_field_T": null}}}, "structure": {"cell": {"a": 4.063, "b": 13.186, "c": 4.02}, "sites": [["Ti", "2a", 0, 0, 0], ["Ti", "4i", 0, 0.3269, 0], ["Ti", "4j", 0, 0.1744, 0.5], ["Sn", "2c", 0.5, 0, 0.5]], "relaxed_in": "r²SCAN", "starting_structure": "a calculated one from the Alexandria database"}, "ground_state": {"method": "r²SCAN", "program": "dft", "energy_above_hull_meV_per_atom": 19, "magnetic_order": "antiferromagnetic"}, "notes_on_the_results": {"notes": ["At Sn the calculation gives a contact hyperfine field of zero.", "By Löwdin's projections, Sn's valence shell holds 1.40 s and 3.49 p electrons, of which the p orbital along the axis of Vzz holds 1.19 electrons, and the two across it 1.15 each on average. These counts move charge from anions to cations, so they compare only between sites with like neighbours, and to about 0.03 electron. In our tests an imbalance of under 0.2 electron followed the gradient poorly. In a few test crystals an s electron was worth about +3.6 mm/s of shift, and a p electron −0.4."]}, "run_times": {"this_property": ["r²SCAN single point with electric field gradients, 2 runs (12 atoms, spin-polarised): 38 s (400 k-points) and 68 s (864 k-points) on 16 vCPUs (AMD EPYC).", "r²SCAN single point (12 atoms, 400 k-points, spin-polarised): 51 s on 16 vCPUs (AMD EPYC).", "Together these used 42 vCPU-minutes."]}}